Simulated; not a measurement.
{"series": "one dangling bond's passivants (at H124, a dangling bond on Si, backed by three Si (a centre of the Pb family)) in a stack of SiO₂ on strained Si₀.₇₅Ge₀.₂₅(110), by the passivant", "what_changes": "the passivant", "about": "These values are gathered from the members' own records, and the series may have further members that aren't given here. A pair of members is compared in the methods that have both. The methods disagree on it if two put it in opposite orders, each by more than any stated margin, and it's otherwise too close to tell if one is within that margin. Signs are counted likewise. A percentage is null where the mean size is within the margin. Agreement between methods doesn't show that they're right.", "quantities": [{"quantity": "the energy that passivation takes up, in eV, with atoms exchanged with their elements and the Fermi level at mid-gap in Si₀.₇₅Ge₀.₂₅", "methods_and_checks": ["Plane-wave PAW DFT, with waves that fade out about a cutoff of 510 eV and end at 561, the one k-point (¼, ¼, ¼) and 0.01 eV of Gaussian smearing. The meta-GGA r²SCAN and the screened hybrid HSE06 each relaxed all the atoms, at a fixed lattice. The learned potential PET-MAD proposed the forms. Each defect is in its lowest held charge, and a group such as OH is whole unless a note says otherwise. A layer's band edges are calculated apart, in the same functional on a k-mesh, and lined up by the potential at its inner atoms. They are the bulk material's, and lack a thin layer's confinement, though a monolayer's are those of the lone sheet. A crystal's have r²SCAN's shift from spin–orbit coupling, which nothing else has, and a glass's lie in the tails of its bands. Against 10 measured activation energies of H₂'s reaction with dangling bonds and of the H's loss, with zero-point terms, HSE06 was 0.35 eV off on average (16% of their size). That missed our marks, but beat predicting no change between like cases. The others' mean misses were: HISS 0.36 eV (17%), r²SCAN 0.39 eV (18%). At the Si and Ge of a channel, its barriers counted from H₂ in the gas were on average 0.33 eV too low (21%), and its energies to free an H atom 0.48 eV too high (18%). Some of the measured barriers count from H₂ dissolved in the oxide, which could move that first error by 0.1 eV (6%) either way. Those are all in Si, SiGe, SiC or SiO₂, and no other material's, passivant's or step's energy was checked. r²SCAN's anharmonic X–H stretches were on average 2.6% from 12 measured ones, some of them on free surfaces. That failed our check, as it did no better between like cases than predicting no change. Against 10 measured levels of dangling bonds at Si and SiC under SiO₂, HSE06 was 0.58 eV off on average (28% of the gap). That failed our check, as it did no better between like cases than predicting no change. On Si its +1/0 levels were on average 0.31 eV too low (28%), and its 0/−1 levels 0.13 eV too high (12%). On SiC those of a C adatom over a second-layer C, which may not be the measured centre, were 2.01 eV too high (62%). Against 46 measured levels of main-group defects in bulk crystals, placed in the middle of such stacks' channels, HSE06 gave a value for 43, and was 0.13 eV off on average (7% of the gap). That missed our marks, but beat predicting no change between like cases. Against 24 measured levels of transition metals placed likewise, HSE06 was 0.18 eV off on average (13% of the gap). That passed our check. Against 9 measured levels in insulators, which are less surely assigned, HSE06 gave a value for 7, and was 0.54 eV off on average (8% of the insulator's calculated gap), mostly too low. That missed our marks, but beat predicting no change between like cases. Against 36 measured valence offsets at insulators, HSE06 was 0.73 eV off on average (36% of their size), mostly too low. That missed our marks, but beat predicting no change between like cases. HSE06's isotropic hyperfine couplings were a median of 22% from 9 measured ones. That missed our marks, but beat predicting no change between like cases."], "members": [{"member": "B in place of the Si", "HSE06": 0.1, "HISS": 0.18, "r²SCAN": 0.11}, {"member": "Cl", "note": "The stack was built round an H atom at this site, so a larger passivant may have less room than one that was there as the insulator grew.", "HSE06": -1.6, "HISS": -1.79, "r²SCAN": -1.75}, {"member": "F", "note": "The stack was built round an H atom at this site, so a larger passivant may have less room than one that was there as the insulator grew.", "HSE06": -4.57, "HISS": -4.82, "r²SCAN": -4.66}, {"member": "H", "HSE06": -1.08, "HISS": -1.16, "r²SCAN": -1.03}, {"member": "N in place of the Si", "HSE06": -1.5, "HISS": -1.54, "r²SCAN": -1.53}, {"member": "NH₂", "note": "The stack was built round an H atom at this site, so a larger passivant may have less room than one that was there as the insulator grew.", "HSE06": -1.76, "HISS": -2.02, "r²SCAN": -1.8}, {"member": "O", "note": "The stack was built round an H atom at this site, so a larger passivant may have less room than one that was there as the insulator grew. In HSE06 the passivant isn't only a cap, as it also bonds to other atoms: in charge +1 and 0, Si4; in charge −1, Si135. Such a charge's energies aren't those of one bond. With the passivant: In HSE06's charge +1 and 0 every held start rebonded, so that the defect left the site at which it was made, or spread into the glass. A level to a charge that stayed includes that rearrangement, which needn't be undone when the carrier returns. With the passivant: In r²SCAN charge −1 lies 0.26 eV lower, by its relaxation alone, once the defect has moved to a site nearby, which isn't counted here.", "HSE06": -3.02, "HISS": -3.29, "r²SCAN": -3.2}, {"member": "OH", "note": "The stack was built round an H atom at this site, so a larger passivant may have less room than one that was there as the insulator grew.", "HSE06": -3.89, "HISS": -4.17, "r²SCAN": -3.94}, {"member": "P in place of the Si", "HSE06": -1.47, "HISS": -1.53, "r²SCAN": -1.42}, {"member": "SH", "note": "The stack was built round an H atom at this site, so a larger passivant may have less room than one that was there as the insulator grew.", "HSE06": -0.4, "HISS": -0.61, "r²SCAN": -0.43}, {"member": "Sb in place of the Si", "HSE06": -0.73, "HISS": -0.79, "r²SCAN": -0.7}], "agreement": {"margin": 0.05, "all methods": {"on_each_member's_sign": {"agree": 11, "disagree": 0}, "on_each_pair's_order": {"agree": 53, "disagree": 0, "too_close_to_tell": 2}}, "HISS against HSE06": {"on_each_member's_sign": {"agree": 11, "disagree": 0}, "on_each_pair's_order": {"agree": 54, "disagree": 0, "too_close_to_tell": 1}, "mean_difference": -0.147, "mean_absolute_difference_as_percent_of_the_mean_size": 8.8, "mean_absolute_difference_in_changes_between_members_as_percent_of_their_mean_size": 8.4}, "r²SCAN against HSE06": {"on_each_member's_sign": {"agree": 11, "disagree": 0}, "on_each_pair's_order": {"agree": 53, "disagree": 0, "too_close_to_tell": 2}, "mean_difference": -0.0391, "mean_absolute_difference_as_percent_of_the_mean_size": 3.5, "mean_absolute_difference_in_changes_between_members_as_percent_of_their_mean_size": 5.3}}}, {"quantity": "the level 0/−1 with the passivant, in eV over the valence edge of Si₀.₇₅Ge₀.₂₅", "methods_and_checks": ["Plane-wave PAW DFT, with waves that fade out about a cutoff of 510 eV and end at 561, the one k-point (¼, ¼, ¼) and 0.01 eV of Gaussian smearing. The meta-GGA r²SCAN and the screened hybrid HSE06 each relaxed all the atoms, at a fixed lattice. The learned potential PET-MAD proposed the forms. Each defect is in its lowest held charge, and a group such as OH is whole unless a note says otherwise. A layer's band edges are calculated apart, in the same functional on a k-mesh, and lined up by the potential at its inner atoms. They are the bulk material's, and lack a thin layer's confinement, though a monolayer's are those of the lone sheet. A crystal's have r²SCAN's shift from spin–orbit coupling, which nothing else has, and a glass's lie in the tails of its bands. Against 10 measured activation energies of H₂'s reaction with dangling bonds and of the H's loss, with zero-point terms, HSE06 was 0.35 eV off on average (16% of their size). That missed our marks, but beat predicting no change between like cases. The others' mean misses were: HISS 0.36 eV (17%), r²SCAN 0.39 eV (18%). At the Si and Ge of a channel, its barriers counted from H₂ in the gas were on average 0.33 eV too low (21%), and its energies to free an H atom 0.48 eV too high (18%). Some of the measured barriers count from H₂ dissolved in the oxide, which could move that first error by 0.1 eV (6%) either way. Those are all in Si, SiGe, SiC or SiO₂, and no other material's, passivant's or step's energy was checked. r²SCAN's anharmonic X–H stretches were on average 2.6% from 12 measured ones, some of them on free surfaces. That failed our check, as it did no better between like cases than predicting no change. Against 10 measured levels of dangling bonds at Si and SiC under SiO₂, HSE06 was 0.58 eV off on average (28% of the gap). That failed our check, as it did no better between like cases than predicting no change. On Si its +1/0 levels were on average 0.31 eV too low (28%), and its 0/−1 levels 0.13 eV too high (12%). On SiC those of a C adatom over a second-layer C, which may not be the measured centre, were 2.01 eV too high (62%). Against 46 measured levels of main-group defects in bulk crystals, placed in the middle of such stacks' channels, HSE06 gave a value for 43, and was 0.13 eV off on average (7% of the gap). That missed our marks, but beat predicting no change between like cases. Against 24 measured levels of transition metals placed likewise, HSE06 was 0.18 eV off on average (13% of the gap). That passed our check. Against 9 measured levels in insulators, which are less surely assigned, HSE06 gave a value for 7, and was 0.54 eV off on average (8% of the insulator's calculated gap), mostly too low. That missed our marks, but beat predicting no change between like cases. Against 36 measured valence offsets at insulators, HSE06 was 0.73 eV off on average (36% of their size), mostly too low. That missed our marks, but beat predicting no change between like cases. HSE06's isotropic hyperfine couplings were a median of 22% from 9 measured ones. That missed our marks, but beat predicting no change between like cases."], "members": [{"member": "B in place of the Si", "HSE06": 0.9, "HISS": 1.12, "TASK": 0.75, "r²SCAN": 0.61}, {"member": "O", "note": "The stack was built round an H atom at this site, so a larger passivant may have less room than one that was there as the insulator grew. In HSE06 the passivant isn't only a cap, as it also bonds to other atoms: in charge +1 and 0, Si4; in charge −1, Si135. Such a charge's energies aren't those of one bond. With the passivant: In HSE06's charge +1 and 0 every held start rebonded, so that the defect left the site at which it was made, or spread into the glass. A level to a charge that stayed includes that rearrangement, which needn't be undone when the carrier returns. With the passivant: In r²SCAN charge −1 lies 0.26 eV lower, by its relaxation alone, once the defect has moved to a site nearby, which isn't counted here.", "HSE06": 1.4, "HISS": 1.76, "TASK": 1.18, "r²SCAN": 1.14}], "agreement": {"margin": 0.05, "HISS against HSE06": {"on_each_member's_sign": {"agree": 2, "disagree": 0}, "on_each_pair's_order": {"agree": 1, "disagree": 0}, "mean_difference": 0.29, "mean_absolute_difference_as_percent_of_the_mean_size": 25.2, "mean_absolute_difference_in_changes_between_members_as_percent_of_their_mean_size": 28.0}, "TASK against HSE06": {"on_each_member's_sign": {"agree": 2, "disagree": 0}, "on_each_pair's_order": {"agree": 1, "disagree": 0}, "mean_difference": -0.185, "mean_absolute_difference_as_percent_of_the_mean_size": 16.1, "mean_absolute_difference_in_changes_between_members_as_percent_of_their_mean_size": 14.0}, "r²SCAN against HSE06": {"on_each_member's_sign": {"agree": 2, "disagree": 0}, "on_each_pair's_order": {"agree": 1, "disagree": 0}, "mean_difference": -0.275, "mean_absolute_difference_as_percent_of_the_mean_size": 23.9, "mean_absolute_difference_in_changes_between_members_as_percent_of_their_mean_size": 6.0}}}, {"quantity": "the binding energy against the free atoms or radicals, in eV, with the Fermi level at mid-gap in Si₀.₇₅Ge₀.₂₅", "methods_and_checks": ["Plane-wave PAW DFT, with waves that fade out about a cutoff of 510 eV and end at 561, the one k-point (¼, ¼, ¼) and 0.01 eV of Gaussian smearing. The meta-GGA r²SCAN and the screened hybrid HSE06 each relaxed all the atoms, at a fixed lattice. The learned potential PET-MAD proposed the forms. Each defect is in its lowest held charge, and a group such as OH is whole unless a note says otherwise. A layer's band edges are calculated apart, in the same functional on a k-mesh, and lined up by the potential at its inner atoms. They are the bulk material's, and lack a thin layer's confinement, though a monolayer's are those of the lone sheet. A crystal's have r²SCAN's shift from spin–orbit coupling, which nothing else has, and a glass's lie in the tails of its bands. Against 10 measured activation energies of H₂'s reaction with dangling bonds and of the H's loss, with zero-point terms, HSE06 was 0.35 eV off on average (16% of their size). That missed our marks, but beat predicting no change between like cases. The others' mean misses were: HISS 0.36 eV (17%), r²SCAN 0.39 eV (18%). At the Si and Ge of a channel, its barriers counted from H₂ in the gas were on average 0.33 eV too low (21%), and its energies to free an H atom 0.48 eV too high (18%). Some of the measured barriers count from H₂ dissolved in the oxide, which could move that first error by 0.1 eV (6%) either way. Those are all in Si, SiGe, SiC or SiO₂, and no other material's, passivant's or step's energy was checked. r²SCAN's anharmonic X–H stretches were on average 2.6% from 12 measured ones, some of them on free surfaces. That failed our check, as it did no better between like cases than predicting no change. Against 10 measured levels of dangling bonds at Si and SiC under SiO₂, HSE06 was 0.58 eV off on average (28% of the gap). That failed our check, as it did no better between like cases than predicting no change. On Si its +1/0 levels were on average 0.31 eV too low (28%), and its 0/−1 levels 0.13 eV too high (12%). On SiC those of a C adatom over a second-layer C, which may not be the measured centre, were 2.01 eV too high (62%). Against 46 measured levels of main-group defects in bulk crystals, placed in the middle of such stacks' channels, HSE06 gave a value for 43, and was 0.13 eV off on average (7% of the gap). That missed our marks, but beat predicting no change between like cases. Against 24 measured levels of transition metals placed likewise, HSE06 was 0.18 eV off on average (13% of the gap). That passed our check. Against 9 measured levels in insulators, which are less surely assigned, HSE06 gave a value for 7, and was 0.54 eV off on average (8% of the insulator's calculated gap), mostly too low. That missed our marks, but beat predicting no change between like cases. Against 36 measured valence offsets at insulators, HSE06 was 0.73 eV off on average (36% of their size), mostly too low. That missed our marks, but beat predicting no change between like cases. HSE06's isotropic hyperfine couplings were a median of 22% from 9 measured ones. That missed our marks, but beat predicting no change between like cases."], "members": [{"member": "Cl", "note": "The stack was built round an H atom at this site, so a larger passivant may have less room than one that was there as the insulator grew.", "HSE06": 2.9, "HISS": 3.0, "r²SCAN": 3.05}, {"member": "F", "note": "The stack was built round an H atom at this site, so a larger passivant may have less room than one that was there as the insulator grew.", "HSE06": 5.34, "HISS": 5.46, "r²SCAN": 5.51}, {"member": "H", "HSE06": 3.35, "HISS": 3.42, "r²SCAN": 3.37}, {"member": "NH₂", "note": "The stack was built round an H atom at this site, so a larger passivant may have less room than one that was there as the insulator grew.", "HSE06": 3.24, "HISS": 3.38, "r²SCAN": 3.28}, {"member": "O", "note": "The stack was built round an H atom at this site, so a larger passivant may have less room than one that was there as the insulator grew. In HSE06 the passivant isn't only a cap, as it also bonds to other atoms: in charge +1 and 0, Si4; in charge −1, Si135. Such a charge's energies aren't those of one bond. With the passivant: In HSE06's charge +1 and 0 every held start rebonded, so that the defect left the site at which it was made, or spread into the glass. A level to a charge that stayed includes that rearrangement, which needn't be undone when the carrier returns. With the passivant: In r²SCAN charge −1 lies 0.26 eV lower, by its relaxation alone, once the defect has moved to a site nearby, which isn't counted here.", "HSE06": 5.73, "HISS": 5.82, "r²SCAN": 6.03}, {"member": "OH", "note": "The stack was built round an H atom at this site, so a larger passivant may have less room than one that was there as the insulator grew.", "HSE06": 4.28, "HISS": 4.39, "r²SCAN": 4.39}, {"member": "SH", "note": "The stack was built round an H atom at this site, so a larger passivant may have less room than one that was there as the insulator grew.", "HSE06": 1.74, "HISS": 1.85, "r²SCAN": 1.87}], "agreement": {"margin": 0.05, "all methods": {"on_each_member's_sign": {"agree": 7, "disagree": 0}, "on_each_pair's_order": {"agree": 20, "disagree": 0, "too_close_to_tell": 1}}, "HISS against HSE06": {"on_each_member's_sign": {"agree": 7, "disagree": 0}, "on_each_pair's_order": {"agree": 20, "disagree": 0, "too_close_to_tell": 1}, "mean_difference": 0.106, "mean_absolute_difference_as_percent_of_the_mean_size": 2.8, "mean_absolute_difference_in_changes_between_members_as_percent_of_their_mean_size": 1.6}, "r²SCAN against HSE06": {"on_each_member's_sign": {"agree": 7, "disagree": 0}, "on_each_pair's_order": {"agree": 21, "disagree": 0}, "mean_difference": 0.131, "mean_absolute_difference_as_percent_of_the_mean_size": 3.5, "mean_absolute_difference_in_changes_between_members_as_percent_of_their_mean_size": 6.4}}}]}